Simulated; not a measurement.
{"formula": "CsAgO", "space_group": "I4/mmm", "property": "point defect", "of": {"defect": "N on O's site"}, "method": {"name": "r²SCAN+rVV10 supercell at one k-point, searched from several starting structures in PBEsol, corrected for its size, and set against HSE06's band edges", "program": "VASP 6.6.1, with our DFT code for the band edges and the permittivity, our DFT code for the search for higher spins, and pydefect 0.10.1 for the correction", "known_error": "Twenty-four acceptors' levels were 0.26 eV from measured ones on average, and mostly too deep; formation energies were 0.5 eV off for Schottky and Frenkel pairs, nearly all in halides, and a like calculation of neutral oxygen vacancies was 0.8 eV off."}, "notes": ["Charges from +1 to −1 were calculated, in a supercell of 48 atoms whose images lie 11.8 Å apart. There, at one mean-value k-point, away from Γ, VASP relaxed nine defect structures with PBEsol, and then, with r²SCAN+rVV10, the best at each charge that the defect held. A relaxation stops, often at its first step in the second functional, once it is predicted to gain under 4 meV more in the first or 8 meV in the second, and that gain is counted. One that runs out of steps may have up to 50 meV left. The size correction (after Kumagai and Oba) uses a static permittivity of 6.4 to 7.0 by axis.", "N₂ and O₂ are taken as no richer than at 1000 K and 1 bar, and all else is at 0 K.", "The remaining notes are on the crystal's structure and ground state.", "A measured crystal that otherwise matches it is reported with a distortion to a lower symmetry, which the calculated one lacks.", "r²SCAN+rVV10 puts Cu's and Ag's filled d levels too high, so such a compound's gap is typically 0.8 to 1.5 eV too narrow, and can close."], "caution": "Some of these results are doubtful; see the notes after them.", "values": {"host_band_gap_eV": 2.75, "stable_charges": null, "transition_levels": [{"charges": "0/-1", "above_valence_band_eV": 2.3, "below_conduction_band_eV": 0.45}], "formation_energy_with_fermi_level_at_valence_band_top_eV": {"0": 3.46, "-1": 5.76}, "formation_energy_with_fermi_level_in_mid_gap_eV": 3.46, "growth_for_these_energies": {"favours_the_defect": "most", "chemical_potentials_from_elements_at_0_K_eV": {"N": -1.03, "O": -1.38}, "in_equilibrium_with": ["elemental Ag", "N₂ gas at 1000 K and 1 bar", "solid Cs₃AgO₂ (structure by analogy)"]}, "unpaired_electrons": {"0": 1, "-1": 0}, "capture_of_a_carrier": {"charge_before": -1, "captures": "hole", "zero_phonon_line_eV": 2.3, "relaxation_energy_eV": 0.34, "mean_phonon_energy_meV": 42, "huang_rhys_factor": null, "classical_barrier_to_nonradiative_capture_eV": null, "emission_peak_if_radiative_eV": 1.96, "emission_width_at_300_K_eV": 0.34}}, "structure": {"cell": {"a": 10.131, "c": 6.129}, "sites": [["Cs", "8i", 0.3036, 0, 0], ["Ag", "8h", 0.3572, 0.3572, 0], ["O", "8j", 0.2144, 0.5, 0]], "relaxed_in": "r²SCAN+rVV10", "starting_structure": "a measured one from the Crystallography Open Database"}, "ground_state": {"method": "r²SCAN+rVV10", "program": "our DFT code", "energy_above_hull_meV_per_atom": 0, "magnetic_order": "none"}, "notes_on_the_results": {"notes": ["Aligned by the mean electrostatic potential, HSE06's valence-band top lies 0.71 eV below r²SCAN+rVV10's, and its conduction-band bottom 0.26 eV above r²SCAN+rVV10's, whose gap is 1.77 eV with the supercell's settings. Unless it is said below, a deep level stays put while those edges move, so its depth changes by that edge's shift.", "It isn't known whether the defect can turn positive.", "At a charge of −1, it has 2 Ag at 2.02 Å and 2 Cs at 2.99 Å, where O had 2 Ag at 2.05 Å and 2 Cs at 2.95 Å. At a charge of 0, with one unpaired electron and 76% of the atoms' spin on one N, it has 2 Ag at 2.01 Å and 2 Cs at 3.10 Å, where O had 2 Ag at 2.05 Å and 2 Cs at 2.95 Å.", "Where a closed shell's last filled and first empty orbitals lay close in energy and were at least partly localised, our DFT code relaxed it in r²SCAN+rVV10 both without spin and as a triplet. For the charge of +1, where they lay 0.07 eV apart, the triplet puts a hole into the valence band, and so isn't counted as a state of the defect; its total energy is 0.34 eV lower than the closed shell's. With the true, wider gap the defect might hold such a triplet, so the spin at +1 is unsure in r²SCAN+rVV10. No state with opposed spins and no net moment was sought.", "For the charge of +1 the higher spin is passed over only for how its spread carriers are counted. With the true, wider gap the defect might hold them otherwise than in r²SCAN+rVV10, and that spin might then be the lower. So the energy at a charge of +1 turns on that, and isn't settled. That leaves the list of stable charges unsettled.", "At a charge of −1 the defect can capture a hole from the valence-band top, which frees 2.30 eV. The atoms then move, by 2.3 amu^½ Å in mass-weighted distance, and give 0.34 eV to phonons, so the emission peaks at 1.96 eV. Of that relaxation, 0.22 eV is the correction for the cell's size, mostly for the ions' polarisation beyond it. The motion and its forces are only those within the cell. By the forces that set off that motion, the phonons' mean energy is 42 meV. That makes the band 0.28 eV wide at half its height in the cold, and 0.34 eV at 300 K. The classical barrier to capture and the Huang–Rhys factor are too sensitive to the small forces that were left on the initial structure to be given. Any error in HSE06's gap passes into these energies. Stiff modes rule the phonons' mean energy, so a Huang–Rhys factor made from it would be a lower bound. In our tests in GaN, this method's emission peaks were 0.15 to 0.9 eV too low.", "This method gives each carrier all of its band edge's move from r²SCAN to HSE06, or none of it, though a carrier may really take a part. Carriers that several atoms near the defect share are given none, which may leave the calculated state too low at a charge of +1. So the energy at a charge of +1 turns on that, and isn't settled.", "Only the nearest neighbours are listed, so longer bonds may be left out. HSE06 often makes so wide a gap too narrow, by a few tenths of an eV or, in the widest, by over 2 eV, so levels may lie further from one edge or both than is given, and one just inside the true gap may be missed. The edges' error also passes into the formation energies of charged states, and of those with a shallow or localised carrier.", "With two or more holes, this defect may have a lower structure than the search found, since the atoms around it can then bond or move in more ways than were tried. So the values that this is likeliest to change aren't given, and the others are for the structures that were found.", "The remaining notes are on the crystal's structure and ground state.", "The crystal's relaxation began in space group I4/m with 12 atoms in the primitive cell, and ended within 0.03 Å of the higher symmetry of space group I4/mmm.", "Learned potentials relaxed some other structures of this formula and put them higher, and DFT didn't calculate them, so one may still be lower."]}, "run_times": {"this_property": ["Our DFT code, r²SCAN single point, 2 runs (12 atoms): 8 s (32 k-points) and 17 s (160 k-points) on 4 vCPUs (AMD EPYC).", "Our DFT code, r²SCAN single point with band energies, 2 runs (12 atoms, 32 k-points): 7 s (bands at 3 k-points) and 16 s (bands at 34 k-points) on 4 vCPUs (AMD EPYC).", "Our DFT code, HSE06 single point (12 atoms, 45 k-points): 41 s on 16 vCPUs (AMD EPYC).", "Our DFT code, r²SCAN single point with band energies (12 atoms, 81 k-points, bands at 4 k-points): 13 s on 4 vCPUs (AMD EPYC).", "Our DFT code, r²SCAN DFPT Γ-point phonons, permittivity and Born charges with their ground state (12 atoms, 45 k-points, further k-points of its own for the field's response): 34 s on 16 vCPUs (AMD EPYC).", "pydefect, finite-size charge corrections, 11 runs: 2 to 3 s each on 4 vCPUs, summing to 24 s.", "Our DFT code, r²SCAN+rVV10 relaxation of a supercell's atoms, to compare its spins, 2 runs (48 atoms, 1 k-point): 2.7 min (2 steps) and 6.1 min (spin-polarised, 3 steps) on 4 vCPUs (Intel Xeon).", "Its runs, timed or not, include those on the perfect crystal, and any on an element, but not those behind its hull of competing phases."]}}